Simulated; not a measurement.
{"fragment": "CH3C(C)CH", "formula": "C4H4", "face": "Ni(111)", "about": "Part of a network of reactions for the thermal atomic layer deposition of Ni on itself. The slab was cut from the crystal at rev-vdW-DF2's lattice (a = 3.497 Å), and is 6.1 Å thick, with its lowest 50% of atoms held. It's a magnet in rev-vdW-DF2, with up to 0.7 μB on an atom, and the learned potentials that proposed its structures take no spin. In rev-vdW-DF2's tests of this slab with Cl, CO and an adatom, a finer k-mesh than the energies' moved an energy of adsorption by up to 0.01 eV (0.8%), a wider cell (where the site was the same) by 0.007 eV (0.4%), and more held layers by 0.01 eV (0.6%), where the percentages are of those energies' mean size. r²SCAN+rVV10 makes the clean slab a stronger magnet than rev-vdW-DF2 does (0.81 μB an atom against 0.65), and can stand apart on it: counted from CH₄ and H₂, it puts a C atom 0.48 eV higher, against at most 0.13 on the pure metals without spin.", "method": "Plane-wave PAW DFT. rev-vdW-DF2 made the structures and vibrations, from starts that learned potentials proposed, and r²SCAN+rVV10, optB88-vdW and RPBE are single points on those structures. optB88-vdW is close kin to rev-vdW-DF2, so their agreement shows little, and RPBE has no dispersion, so it binds large fragments too weakly. A star marks what is adsorbed. Each fragment is alone in its cell on a clean face, where a film that grows is crowded and rough. Energies are electronic, with no zero-point energy unless they say so. The slab is Ni64, with its lowest 32 atoms held, in a cell of 0.85 nm² by 22.5 Å, with a dipole correction. Its k-mesh is 2×2 shifted for structures and 3×3 shifted for energies, which are extrapolated from a Gaussian smearing of 0.2 eV. Each energy had a search for lower electronic states. rev-vdW-DF2's also tested for a magnet, and the other methods have spin only where it found one. Free molecules and solids were relaxed in rev-vdW-DF2 too, in cells and meshes of their own, and each method has one cutoff for them and the slab. Atoms count as bonded within 1.22 times the sum of their covalent radii plus 0.1 Å, and hollows of different stacking aren't told apart. Wavenumbers are with the slab held still, so by the reduced mass the stretch of a bond to one of its atoms is too low, by up to about half where that atom is much the lighter.", "search": "The learned potential PET-MAD relaxed 112 starts, which were made by docking it at random sites. It then tried 64 changes to the lowest. Another learned potential relaxed 144 more starts. DFT relaxed 3 of the proposed structures.", "known_errors": ["Against 9 binding energies of H, O and small molecules on Ru, Rh and Ir, derived from measurements, the mean absolute error was 0.33 eV (29% of the mean size) in rev-vdW-DF2, 0.49 (43%) in r²SCAN+rVV10, 0.33 (29%) in optB88-vdW and 0.29 (25%) in RPBE. In rev-vdW-DF2, all of them were too strong. RPBE's error is mostly that of NH₃ and two alkanes, which it binds too weakly or not at all. In rev-vdW-DF2, 7 differences between them of over 0.2 eV (0.61 on average) were 25% off, and 100% had the right sign. So rev-vdW-DF2 missed our pass mark (0.2 eV and 25%, with differences under 50% off and 85% right in sign). Trends between faces are barely tested. No measured case had a halogen, a precursor or a large ligand, or was on Mo or a compound.", "A random 75 early fragments were searched again, about three times as hard and from another seed. In rev-vdW-DF2 that found a state over 0.1 eV lower (3% of a mean formation energy) in 6 of them, by at most 0.8 eV. The larger ones among them had had about 50 to 65 starts on PET-MAD, where later ones have 112."], "formation_energy_eV": {"reaction": "4 CH4(g) → CH3C(C)CH* + 6 H2(g)", "rev-vdW-DF2": 3.92, "r²SCAN+rVV10": 4.49, "optB88-vdW": 4.0, "RPBE": 5.37, "range": "1.45 eV, 33% of their mean size (0.57 eV without RPBE)", "signs": "agree"}, "in_rev-vdW-DF2": {"bonded": "C to 3 Ni (×2); C to 1 Ni", "bonds_to_the_slab_Å": {"C1–Ni(s)": [1.82, 1.84, 1.93], "C2–Ni(s)": [2.09], "C3–Ni(s)": [1.91, 2.08, 2.13]}, "own_bonds_Å": {"C1–C2": 1.43, "C2–C3": 1.44, "C3–H4": 1.11, "C2–C5": 1.5, "C5–H6": 1.1, "C5–H7": 1.1, "C5–H8": 1.1}, "bader_charge_e": -0.68, "bader_charges_e": {"C1": -0.44, "C2": -0.03, "C3": -0.36, "H4": 0.05, "C5": 0.03, "H6": 0.02, "H7": 0.03, "H8": 0.03}, "work_function_eV": {"clean": 5.33, "with_it": 4.62}, "d_band_centre_of_the_bonded_atoms_when_clean_eV": -1.46, "moment_of_the_cell_μB": {"clean": 41.45, "with_it": 39.09}, "largest_move_of_a_slab_atom_Å": 0.14, "wavenumbers_cm-1": "106 119 165 243 289 339 415 508 558 589 688 869 969 999 1046 1216 1311 1346 1422 1426 2850 2938 2999 3026", "poses_and_their_eV_above_it_on_the_structures_mesh": [["C to 3 Ni (×2); C to 1 Ni", 0.0], ["C to 3 Ni (×2); C to 1 Ni", 0.08]], "structure_Å": "C1 0.00 0.00 1.19; C2 0.28 -1.10 2.04; C3 1.25 -2.02 1.49; H4 1.46 -2.90 2.14; C5 -0.46 -1.35 3.32; H6 -0.53 -2.43 3.54; H7 -1.47 -0.92 3.28; H8 0.08 -0.87 4.16; Ni(s) -0.17 -1.54 0.05; Ni(s) -1.32 0.72 0.13; Ni(s) 1.18 0.75 0.02; Ni(s) 1.16 -3.60 0.07; Ni(s) 2.41 -1.46 0.10"}, "run_times": ["a search for a fragment's poses with the learned potential PET-MAD (72 atoms): 619 s on 16 vCPUs (Intel Xeon).", "relaxations with a learned potential, and not DFT (72 atoms): 32 s on one shared H100.", "rev-vdW-DF2 relaxation of a slab, 4 runs (64 to 72 atoms): 78 to 541 s each on 16 vCPUs (AMD EPYC, Intel Xeon).", "rev-vdW-DF2 single point on a slab, with a search for lower electronic states, 3 runs (64 to 72 atoms): 145 to 572 s each on 16 vCPUs (AMD EPYC, Intel Xeon).", "r²SCAN+rVV10 single point on a slab, with a search for lower electronic states, 2 runs (64 to 72 atoms): 550 to 623 s each on 16 vCPUs (Intel Xeon).", "optB88-vdW single point on a slab, with a search for lower electronic states, 2 runs (64 to 72 atoms): 157 to 158 s each on 16 vCPUs (AMD EPYC).", "RPBE single point on a slab, with a search for lower electronic states, 2 runs (64 to 72 atoms): 139 to 316 s each on 16 vCPUs (AMD EPYC, Intel Xeon).", "rev-vdW-DF2 force constants of an adsorbate by finite differences in the DFT code, 2 runs (72 atoms): 635 to 713 s each on 16 vCPUs (Intel Xeon)."]}